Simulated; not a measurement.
{"formula": "ScCu3", "space_group": "Pm-3n", "property": "optical response and colour of a metal", "method": {"name": "r²SCAN", "program": "dft", "known_error": "In our tests on 21 metals, its reflectance near 633 nm missed the measured one by 4 percentage points in the median, but by 19 to 28 in copper, TiN and AuAl₂, and in an earlier test by 38 in VN."}, "notes": ["The spectrum is that of independent particles, without local fields or spin–orbit coupling. The free electrons' damping isn't calculated, but taken as 0.1 eV. The transitions between bands are smeared by 0.1 eV, and their lifetimes, which would smooth peaks and dips, are left out.", "A reflectance is a flat surface's at normal incidence, and the colour is that of its mirror reflection in daylight. They and ε are means over polarisations. The film is free-standing and has that mean ε, and the sunlight is AM1.5G. The sphere is far smaller than the wavelength, and a value for a range is a mean over photon energy.", "r²SCAN puts the filled d bands of Cu too high, so any transitions from them begin too low, in a true metal by some tenths of an eV.", "The lowest plasmon is taken as the first energy at which ε₁ rises through zero with an ε₂ under 2, or under 5 if that zero is sharp. The strongest peak of energy loss can lie far higher. Over 8 eV ε₁ often grazes zero, so the plasmon can be many eV wide, and another zero could have counted. Its energy hasn't been tested against measurement."], "structure": {"cell": {"a": 4.801}, "sites": [["Sc", "2a", 0, 0, 0], ["Cu", "6c", 0.25, 0, 0.5]], "relaxed_in": "r²SCAN", "starting_structure": "a calculated one from the Alexandria database"}, "values": {"unscreened_plasma_energy_of_free_electrons_eV": 2.47, "lowest_plasmon_eV": 12.4, "interband_onset_eV": 0.8, "reflectance_percent": {"450 nm": 53, "550 nm": 67, "633 nm": 66, "650 nm": 65}, "permittivity_at_633_nm": {"ε1": 3.3, "ε2": 48}, "interband_ε2": {"0.5 eV": 0.05, "0.75 eV": 0.76, "1 eV": 4.6, "1.25 eV": 13, "1.5 eV": 34, "2 eV": 47, "3 eV": 11, "5 eV": 11}, "colour_CIELAB": {"L*": 85, "a*": -2, "b*": 11, "C*": 12}, "sunlight_absorbed_by_an_opaque_piece_percent": 44, "daylight_through_a_10_nm_film_percent": 15, "absorption_of_a_small_sphere_in_water_um2_per_um3": {"400 to 700 nm": 14, "700 to 1350 nm": 1.4}, "mean_interband_ε2_from_800_to_2500_nm": 10}, "ground_state": {"method": "r²SCAN", "program": "dft", "energy_above_hull_meV_per_atom": 32, "magnetic_order": "none"}, "notes_on_the_results": {"notes": ["The mean ε₁ first rises through zero at 0.46 eV, but with an ε₂ of 6.0 that is too damped to count as a plasmon. The lowest zero that is sharp, or has little loss, is the plasmon at 12.40 eV.", "Up to 8 eV, the mean ε₂ of the transitions between bands has local peaks of 48 at 1.8 eV and 13 at 3.8 eV. It first reaches 1 at 0.80 eV. A clear window, in which it stays under 1 just above the plasmon, is looked for only where the plasmon lies under 5 eV.", "The absorption of a small sphere of it in water has no strong, clear peak between 0.5 and 5 eV, but rises to 49 μm² per μm³ by 5 eV. The sphere's plasmon needs ε₁ near −3.5 and a small ε₂."]}, "run_times": {"this_property": ["r²SCAN single point with independent-particle optics (8 atoms, 9×9×9 k-mesh, 115 bands, k·p interpolation between the k-points): 50 s on 4 vCPUs (Intel Xeon)."]}}